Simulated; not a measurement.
{"formula": "Cs4Ga2S5", "space_group": "P-1", "property": "refractive index and optical absorption", "method": {"name": "r²SCAN+rVV10 by independent particles, moved to HSE06's gap, without excitons, local fields, phonons or spin–orbit coupling", "program": "dft", "known_error": "In our tests on 54 crystals with direct gaps over 1.2 eV, it missed the refractive index measured below the gap by 3% on average, while Abbe numbers were about a quarter too high, and absorption near the edge was often only half the measured."}, "notes": ["The onsets share the error of HSE06's gap. In our tests on 150 semiconductors to which it gave 1 to 4 eV, HSE06 missed the measured gap by 0.3 eV on average, and was up to about 1 eV too narrow in ionic ones.", "The remaining notes are on the crystal's structure and ground state.", "The gap in r²SCAN+rVV10 is typically 20 to 30% too narrow, by our tests."], "structure": {"cell": {"a": 7.558, "b": 9.06, "c": 10.751, "alpha": 76.5, "beta": 86.84, "gamma": 80.36}, "sites": [["Cs", "2i", 0.0472, 0.1104, 0.2481], ["Cs", "2i", 0.213, 0.576, 0.3704], ["Cs", "2i", 0.4211, 0.8221, 0.592], ["Cs", "2i", 0.4116, 0.7914, 0.995], ["Ga", "2i", 0.0945, 0.4126, 0.9019], ["Ga", "2i", 0.2732, 0.2204, 0.7099], ["S", "2i", 0.0968, 0.1637, 0.8982], ["S", "2i", 0.1458, 0.1921, 0.5361], ["S", "2i", 0.1948, 0.4561, 0.0862], ["S", "2i", 0.2617, 0.4827, 0.7218], ["S", "2i", 0.4488, 0.9096, 0.2638]], "relaxed_in": "r²SCAN+rVV10", "starting_structure": "a guess, made by putting other elements into another crystal's structure, and relaxing or resizing it with learned potentials"}, "values": {"refractive_index_at_long_wavelengths": 1.99, "electronic_permittivity": 3.94, "refractive_index_at_589_nm": 2.05, "refractive_index_at_589_nm_by_polarisation": {"at 38° from b": 2.0, "at 28° from a": 2.04, "at 37° from c": 2.11}, "birefringence_at_long_wavelengths": 0.09, "birefringence_at_589_nm": 0.103, "abbe_number": 21, "onset_of_direct_absorption_at_1_per_μm_eV": 4.15, "onset_above_band_gap_eV": 0.23, "onset_of_direct_absorption_at_10_per_μm_eV": 4.6, "direct_absorption_at_589_nm_per_μm": 0, "efficiency_of_an_ideal_solar_cell_0.5_μm_thick_by_direct_absorption_percent": 0.0}, "ground_state": {"method": "r²SCAN+rVV10", "program": "dft", "energy_above_hull_meV_per_atom": 0, "magnetic_order": "none"}, "notes_on_the_results": {"notes": ["Every transition is moved up by 0.60 eV, which makes the least direct gap 3.92 eV, as in HSE06. That is also its band gap.", "The transition across r²SCAN+rVV10's least direct gap, at Γ, is forbidden or nearly so: its Kane energy 2|p|²/m is under 0.01 eV. The first transition at that point whose mean Kane energy is 1 eV or more lies 0.26 eV higher.", "Some polarisation reaches 1 per μm at 4.06 eV, and at 4.20 eV all of them do, a spread of 0.14 eV. The first polarisation lies at 22° from a and the last at 6° from b, 89° apart.", "Up to 11 eV, the mean ε₂, smoothed by 0.1 eV, has a peak of 6.7 at 6.7 eV."]}, "run_times": {"this_property": ["HSE06 single point with band energies (22 atoms, 8 k-points, bands at 6 k-points): 48 s on 32 vCPUs (Intel Xeon).", "r²SCAN+rVV10 single point with independent-particle optics (22 atoms, 24 k-points, 214 bands, k·p interpolation between the k-points): 57 s on 16 vCPUs (Intel Xeon).", "r²SCAN+rVV10 single point with independent-particle optics (22 atoms, 24 k-points, 1 k-point for the optics, 50 empty bands): 23 s on 16 vCPUs (Intel Xeon).", "Together these used 47 vCPU-minutes."]}}